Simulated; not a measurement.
{"formula": "Ag8Zn4Ga", "space_group": "C2/m", "property": "relaxed structure and formation energy", "method": {"name": "r²SCAN", "program": "dft", "known_error": "On alloys and other crystals with few anions or none in our tests, it missed measured formation enthalpies by 0.05 eV per atom and volumes by 1.5% on average. Its competing phases and elements may have used any of our builds. Put on one zero, their energies agreed within 0.13 meV per atom in nine of ten, but about one magnetic run in fifty ended in another state."}, "notes": ["A learned potential took the relaxation's first steps, and DFT finished it. No distortion of lower symmetry was looked for, except any that an order of spins or orbitals brings, so the crystal may be unstable against one.", "The hull is built from a list of measured and predicted phases of these elements, in the same method. Most of those were relaxed by a learned potential and then loosely by DFT, which in a few left the potential's cell as it was.", "In our tests the cohesive energies of 22 transition metals missed by 0.4 eV per atom on average, and a compound carries its elements' errors in proportion.", "The states at the Fermi level are averaged over about 0.1 eV.", "A label such as Ag1 counts that element's sites, in the structure's order.", "The formation energy is relative to fcc Ag, hcp Zn and α-Ga.", "Our list of phases has no other structure of this formula, so none was compared."], "values": {"formation_energy_eV_per_atom": -0.007, "energy_above_hull_meV_per_atom": 33, "cohesive_energy_eV_per_atom": 2.44, "band_gap_eV": 0.0, "states_at_fermi_level_per_eV_per_atom": 0.26, "unenhanced_sommerfeld_coefficient_mJ_per_K2_per_mol_of_atoms": 0.61, "density_g_per_cm3": 9.43, "volume_Å3_per_atom": 16.17, "magnetic_order": "none", "dimensions_of_bonding": 3, "is_polar": false, "nearest_neighbours_Å": {"Zn–Zn": 2.64, "Ag–Zn": 2.73, "Ag–Ga": 2.77, "Ag–Ag": 2.8}, "neighbours": {"Ag1": "4 Zn (1 at 2.76, 1 at 2.80 and 2 at 2.87 Å), 1 Ga at 2.77 Å and 7 Ag (2 at 2.84, 1 at 2.89 and 4 at 2.90 Å) [cuboctahedron]", "Ag2": "5 Zn (2 at 2.77, 1 at 2.78 and 2 at 2.87 Å) and 7 Ag at 2.85 to 2.90 Å [cuboctahedron]", "Ag3": "5 Ag (2 at 2.80, 2 at 2.84 and 1 at 2.88 Å), 4 Zn (2 at 2.81 and 2 at 2.94 Å) and 3 Ga (1 at 2.81 and 2 at 2.88 Å) [cuboctahedron]", "Ag4": "6 Zn (2 at 2.73, 2 at 2.74 and 2 at 2.92 Å) and 6 Ag (1 at 2.81, 3 at 2.85 and 2 at 2.90 Å) [cuboctahedron]", "Zn1": "3 Zn (1 at 2.64 and 2 at 3.03 Å) and 9 Ag at 2.73 to 2.92 Å [cuboctahedron]", "Zn2": "10 Ag at 2.73 to 2.94 Å and 2 Ga at 2.86 Å [cuboctahedron]", "Ga": "8 Ag (2 at 2.77, 2 at 2.81 and 4 at 2.88 Å) and 4 Zn at 2.86 Å [cuboctahedron]"}, "lowest_mixture_of_other_formulas": [{"formula": "Ag4ZnGa", "space_group": "Pnma", "share_of_atoms": 0.462, "formation_energy_eV_per_atom": -0.036, "structure_is_from": "Alexandria"}, {"formula": "Ag2Zn", "space_group": "P-62m", "share_of_atoms": 0.288, "formation_energy_eV_per_atom": -0.038, "structure_is_from": "Alexandria"}, {"formula": "Ag6Zn7", "space_group": "R-3m", "share_of_atoms": 0.25, "formation_energy_eV_per_atom": -0.052, "structure_is_from": "Alexandria"}], "energy_above_that_mixture_meV_per_atom": 33}, "structure": {"cell": {"a": 9.001, "b": 4.148, "c": 11.341, "beta": 96.93}, "sites": [["Ag", "4i", 0.0747, 0, 0.7703], ["Ag", "4i", 0.2404, 0, 0.316], ["Ag", "4i", 0.3093, 0, 0.0744], ["Ag", "4i", 0.4449, 0, 0.6108], ["Zn", "4i", 0.1441, 0, 0.5398], ["Zn", "4i", 0.3843, 0, 0.8408], ["Ga", "2a", 0, 0, 0]], "relaxed_in": "r²SCAN", "before_relaxation": {"source": "a calculated one from the Alexandria database", "space_group": "C2/m", "cell": {"a": 9.26, "b": 4.041, "c": 11.745, "beta": 95.98}, "sites": [["Ag", "4i", 0.0671, 0, 0.7707], ["Ag", "4i", 0.2426, 0, 0.3148], ["Ag", "4i", 0.3112, 0, 0.0753], ["Ag", "4i", 0.4475, 0, 0.6102], ["Zn", "4i", 0.1459, 0, 0.5394], ["Zn", "4i", 0.3764, 0, 0.8386], ["Ga", "2a", 0, 0, 0]]}}, "notes_on_the_results": {"notes": ["No lower state came from starting with parallel spins."]}, "run_times": {"relaxation_and_ground_state": ["The learned potential PET-MAD, first guess at the structure, which DFT may not use (13 atoms): 17 s on 4 vCPUs (Intel Xeon).", "r²SCAN single point, 2 runs (13 atoms): 19 s (160 k-points, light settings) and 21 s (48 k-points, spin-polarised) on 4 vCPUs (AMD EPYC).", "r²SCAN single point, 3 runs (13 atoms): from 12 s to 14 s (both of those: 160 k-points, spin-polarised, light settings) on 16 vCPUs (AMD EPYC), summing to 39 s.", "r²SCAN relaxation, 2 runs (13 atoms): 20 s (200 k-points, 5 steps) and 34 s (432 k-points, 6 steps) on 16 vCPUs (AMD EPYC).", "r²SCAN single point with band energies (13 atoms, 225 k-points, bands at 318 k-points): 22 s on 16 vCPUs (AMD EPYC).", "Together these used 34 vCPU-minutes."]}}